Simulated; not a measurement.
{"formula": "GaAl3N4", "space_group": "Pm", "property": "point defect", "of": {"defect": "N on Ga's site"}, "method": {"name": "r²SCAN supercell at one k-point, searched from several starting structures in PBEsol, corrected for its size, and set against HSE06's band edges", "program": "VASP 6.6.1, with our DFT code for the band edges and the permittivity, and pydefect 0.10.1 for the correction", "known_error": "This sort of defect wasn't checked systematically, but donors' levels deeper than 0.1 eV were 0.4 eV from measured ones on average, and anion vacancies' 0.6 eV; formation energies were 0.5 eV off for Schottky and Frenkel pairs, nearly all in halides, and a like calculation of neutral oxygen vacancies was 0.8 eV off."}, "notes": ["Charges from +2 to −4 were calculated, in a supercell of 64 atoms whose images lie 9.7 Å apart. There, at one mean-value k-point, away from Γ, VASP relaxed 25 defect structures with PBEsol, and then, with r²SCAN, the best at each charge that the defect held. A relaxation stops, often at its first step in the second functional, once it is predicted to gain under 4 meV more in the first or 8 meV in the second, and that gain is counted. One that runs out of steps may have up to 50 meV left. The size correction (after Kumagai and Oba) uses a static permittivity of 8.1 to 9.4 by axis.", "N₂ is taken as no richer than at 1000 K and 1 bar, and all else is at 0 K.", "The remaining notes are on the crystal's structure and ground state.", "The gap in r²SCAN is typically 20 to 30% too narrow, by our tests."], "caution": "Some of these results are doubtful; see the notes after them.", "structure": {"cell": {"a": 5.038, "b": 3.125, "c": 5.411, "beta": 90.04}, "sites": [["Ga", "1a", 0, 0, 0], ["Al", "1a", 0.4985, 0, 0.3346], ["Al", "1b", 0.4988, 0.5, 0.8313], ["Al", "1b", 0.9992, 0.5, 0.4989], ["N", "1a", 0.3888, 0, 0.9999], ["N", "1a", 0.8761, 0, 0.3403], ["N", "1b", 0.3768, 0.5, 0.4991], ["N", "1b", 0.8741, 0.5, 0.8255]], "relaxed_in": "r²SCAN", "starting_structure": "a calculated one from the Materials Project"}, "values": {"host_band_gap_eV": 4.93, "stable_charges": [2, 1, 0, -1, -2, -3], "transition_levels": [{"charges": "+2/+1", "above_valence_band_eV": 1.05, "below_conduction_band_eV": 3.88}, {"charges": "+1/0", "above_valence_band_eV": 2.38, "below_conduction_band_eV": 2.55}, {"charges": "0/-1", "above_valence_band_eV": 2.53, "below_conduction_band_eV": 2.4}, {"charges": "-1/-2", "above_valence_band_eV": 3.63, "below_conduction_band_eV": 1.3}, {"charges": "-2/-3", "above_valence_band_eV": 4.03, "below_conduction_band_eV": 0.9}], "formation_energy_with_fermi_level_at_valence_band_top_eV": {"+2": 5.72, "+1": 6.77, "0": 9.15, "-1": 11.69, "-2": 15.32, "-3": 19.35, "-4": 24.44}, "formation_energy_with_fermi_level_in_mid_gap_eV": 9.15, "growth_for_these_energies": {"favours_the_defect": "most", "chemical_potentials_from_elements_at_0_K_eV": {"N": -1.03, "Ga": -0.28}, "in_equilibrium_with": ["N₂ gas at 1000 K and 1 bar", "solid AlN from the Materials Project"]}, "opposite_growth": {"chemical_potentials_from_elements_at_0_K_eV": {"N": -1.31, "Ga": 0.0}, "in_equilibrium_with": ["elemental Ga", "solid AlN from the Materials Project"], "adds_to_formation_energy_eV": 0.55}, "unpaired_electrons": {"+2": 0, "+1": 1, "0": 0, "-1": 1, "-2": 0, "-3": 1}, "capture_of_a_carrier": {"charge_before": -1, "captures": "hole", "zero_phonon_line_eV": 2.53, "relaxation_energy_eV": 0.65, "mean_phonon_energy_meV": 78, "huang_rhys_factor": null, "classical_barrier_to_nonradiative_capture_eV": 1.38, "emission_peak_if_radiative_eV": 1.89, "emission_width_at_300_K_eV": 0.56}}, "ground_state": {"method": "r²SCAN", "program": "our DFT code", "energy_above_hull_meV_per_atom": 4, "magnetic_order": "none"}, "notes_on_the_results": {"notes": ["Aligned by the mean electrostatic potential, HSE06's valence-band top lies 0.64 eV below r²SCAN's, and its conduction-band bottom 0.13 eV above r²SCAN's, whose gap is 4.16 eV with the supercell's settings. Unless it is said below, a deep level stays put while those edges move, so its depth changes by that edge's shift.", "At a charge of +2, it has 4 N at 1.54 to 1.57 Å, where Ga had 4 N at 1.93 to 1.96 Å. At a charge of +1, with one unpaired electron and 76% of the atoms' spin on two N, it has 3 N at 1.49 Å, where Ga had 4 N at 1.93 to 1.96 Å (of which 1 N is now 2.44 Å away), and lies 0.4 Å off the site. At a charge of 0, it has 3 N at 1.53 to 1.59 Å, where Ga had 4 N at 1.93 to 1.96 Å (of which 1 N is now 2.71 Å away), and lies 0.3 Å off the site. At a charge of −1, with one unpaired electron and 73% of the atoms' spin on one N, it has 2 N at 1.48 Å, where Ga had 4 N at 1.93 to 1.96 Å (of which 2 N are now 2.62 to 2.66 Å away), and lies 0.6 Å off the site. At a charge of −2, it has 1 N at 1.30 Å, where Ga had 4 N at 1.93 to 1.96 Å (of which 3 N are now 2.65 to 3.48 Å away), and lies 1.8 Å off the site.", "At a charge of −4 it or the atoms near it can rearrange, but the best such structure that was found misses being stable by 0.16 eV where it comes nearest: it has 1 N at 1.56 Å, where Ga had 4 N at 1.93 to 1.96 Å (of which 3 N are now 2.62 to 3.17 Å away), and lies 1.5 Å off the site.", "These energies put the crystal 4 meV per atom above its competing phases of other formulas, which is within the functional's error, so it is taken as level with them, which narrows the chemical potentials' range or fixes them.", "At a charge of −1 the defect can capture a hole from the valence-band top, which frees 2.53 eV. The atoms then move, by 3.6 amu^½ Å in mass-weighted distance, and give 0.65 eV to phonons, so the emission peaks at 1.89 eV. Of that relaxation, 0.22 eV is the correction for the cell's size, mostly for the ions' polarisation beyond it. The motion and its forces are only those within the cell. By the forces that set off that motion, the phonons' mean energy is 78 meV, and so the Huang–Rhys factor is 8.3. That makes the band 0.53 eV wide at half its height in the cold, and 0.56 eV at 300 K. The two states' parabolas cross 1.4 eV up, which is the classical barrier to capture without light. Any error in HSE06's gap passes into these energies. Stiff modes rule the phonons' mean energy, and far softer ones the atoms' motion, so that Huang–Rhys factor can't be trusted. In our tests in GaN, this method's emission peaks were 0.15 to 0.9 eV too low.", "The size correction reaches 4.4 eV, so the energy at a charge of −3 and −4 is less sure. The charge 0 is stable by only 0.08 eV, which is within this method's error, so it may not be stable at all. Its structure at a charge of −3 isn't described here, and may differ by bonds that are broken or made. Only the nearest neighbours are listed, so longer bonds may be left out. HSE06 often makes so wide a gap too narrow, by a few tenths of an eV or, in the widest, by over 2 eV, so levels may lie further from one edge or both than is given, and one just inside the true gap may be missed. The edges' error also passes into the formation energies of charged states, and of those with a shallow or localised carrier.", "Another form of this crystal is 3 meV per atom lower, so this one may be unstable to a distortion that this supercell can't hold."]}, "run_times": {"this_property": ["Our DFT code, r²SCAN single point (8 atoms, 108 k-points): 5 s on 4 vCPUs (AMD EPYC 9R45).", "Our DFT code, HSE06 single point with band energies (8 atoms, 72 k-points, bands at 2 k-points): 32 s on 16 vCPUs (Intel Xeon).", "Our DFT code, r²SCAN single point with band energies (8 atoms, 216 k-points, bands at 4 k-points): 9 s on 4 vCPUs (Intel Xeon Platinum 8375C).", "Our DFT code, r²SCAN DFPT Γ-point phonons, permittivity and Born charges with their ground state (8 atoms, 108 k-points, further k-points of its own for the field's response): 11 s on 16 vCPUs (Intel Xeon).", "pydefect, finite-size charge corrections, 27 runs: 2 s each on 4 vCPUs (Intel Xeon), summing to 54 s.", "Its runs, timed or not, include those on the perfect crystal, and any on an element, but not those behind its hull of competing phases."]}}